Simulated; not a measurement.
{"formula": "Ti5In2", "space_group": "C2/m", "property": "relaxed structure and formation energy", "method": {"name": "r²SCAN", "program": "dft", "known_error": "On alloys and other crystals with few anions or none in our tests, it missed measured formation enthalpies by 0.05 eV per atom and volumes by 1.5% on average. Its competing phases and elements may have used any of our builds. Put on one zero, their energies agreed within 0.13 meV per atom in nine of ten, but about one magnetic run in fifty ended in another state."}, "notes": ["A learned potential took the relaxation's first steps, and DFT finished it. No distortion of lower symmetry was looked for, except any that an order of spins or orbitals brings, so the crystal may be unstable against one.", "The hull is built from a list of measured and predicted phases of these elements, in the same method. Most of those were relaxed by a learned potential and then loosely by DFT, which in a few left the potential's cell as it was.", "In our tests the cohesive energies of 22 transition metals missed by 0.4 eV per atom on average, and a compound carries its elements' errors in proportion.", "The states at the Fermi level are averaged over about 0.1 eV.", "A label such as Ti1 counts that element's sites, in the structure's order.", "The formation energy is relative to ω-Ti (lower in r²SCAN than its usual form) and tetragonal In.", "Our list of phases has no other structure of this formula, so none was compared.", "r²SCAN can give a metal moments that are too large, or that the real one lacks, and can choose the wrong order."], "structure": {"cell": {"a": 9.804, "b": 4.009, "c": 6.593, "beta": 94.22}, "sites": [["Ti", "2a", 0, 0, 0], ["Ti", "4i", 0.146, 0, 0.4175], ["Ti", "4i", 0.2832, 0, 0.8564], ["In", "4i", 0.4264, 0, 0.2826]], "relaxed_in": "r²SCAN", "before_relaxation": {"source": "a calculated one from the Alexandria database", "space_group": "C2/m", "cell": {"a": 9.806, "b": 3.932, "c": 6.686, "beta": 96.39}, "sites": [["Ti", "2a", 0, 0, 0], ["Ti", "4i", 0.1501, 0, 0.423], ["Ti", "4i", 0.2831, 0, 0.8597], ["In", "4i", 0.4285, 0, 0.2829]]}}, "values": {"formation_energy_eV_per_atom": -0.195, "energy_above_hull_meV_per_atom": 15, "cohesive_energy_eV_per_atom": 4.23, "band_gap_eV": 0.0, "states_at_fermi_level_per_eV_per_atom": 0.62, "unenhanced_sommerfeld_coefficient_mJ_per_K2_per_mol_of_atoms": 1.45, "density_g_per_cm3": 6.03, "volume_Å3_per_atom": 18.46, "magnetic_order": "antiferromagnetic", "kind_of_order_is_decided_in_this_method": true, "net_moment_μB_per_formula_unit": 0.0, "dimensions_of_bonding": 3, "is_polar": false, "nearest_neighbours_Å": {"Ti–Ti": 2.82, "Ti–In": 2.86}, "neighbours": {"Ti1": "4 In at 2.86 Å and 8 Ti (2 at 3.00, 2 at 3.01 and 4 at 3.02 Å) [cuboctahedron]", "Ti2": "7 Ti at 2.82 to 3.14 Å and 5 In (2 at 2.94, 1 at 2.95 and 2 at 3.03 Å) [cuboctahedron]", "Ti3": "8 Ti at 2.82 to 3.10 Å and 4 In (2 at 2.97 and 2 at 3.05 Å) [cuboctahedron]", "In": "11 Ti at 2.86 to 3.05 Å and 1 In at 3.11 Å [cuboctahedron]"}, "lowest_mixture_of_other_formulas": [{"formula": "Ti3In", "space_group": "I4/mmm", "share_of_atoms": 0.571, "formation_energy_eV_per_atom": -0.197, "structure_is_from": "the Materials Project"}, {"formula": "Ti2In", "space_group": "I4/mmm", "share_of_atoms": 0.429, "formation_energy_eV_per_atom": -0.227, "structure_is_from": "OQMD"}], "energy_above_that_mixture_meV_per_atom": 15}, "notes_on_the_results": {"notes": ["The relaxed crystal is itself among the listed phases, one from Alexandria."]}, "run_times": {"relaxation_and_ground_state": ["The learned potential PET-MAD, first guess at the structure, which DFT may not use (7 atoms): 17 s on 4 vCPUs (Intel Xeon).", "r²SCAN single point, 3 runs (7 atoms, spin-polarised): from 3.4 min to 5.7 min (both of those: 288 k-points, light settings) on 4 vCPUs (Intel Xeon), summing to 14 min.", "r²SCAN relaxation (7 atoms, 300 k-points, spin-polarised, 6 steps): 19 s on 16 vCPUs (AMD EPYC).", "r²SCAN relaxation, 2 runs (14 atoms, spin-polarised): 4 s (150 k-points, 6 steps) and 4 s (175 k-points, 5 steps) on one H100 GPU.", "r²SCAN single point, 20 runs: from 8 s (7 atoms, 288 k-points, light settings) to 87 s (14 atoms, 144 k-points, spin-polarised, light settings) on 4 vCPUs, summing to 11 min.", "r²SCAN single point, 3 runs (14 atoms, spin-polarised): from 11 s (144 k-points, light settings) to 34 s (480 k-points) on 16 vCPUs (AMD EPYC), summing to 78 s.", "r²SCAN single point with band energies (14 atoms, 480 k-points, bands at 266 k-points, spin-polarised): 5 s on one H100 GPU.", "Together these used 2.1 vCPU-hours and 13 s of an H100."]}}